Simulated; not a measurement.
{"film": "amorphous In–Ga oxide (In:Ga = 1:5)", "defect": "an oxygen vacancy", "method": "Plane-wave PAW DFT in VASP 6.6.1, with the potentials In_d, Ga_d_GW, Zn, O and H, at 450 eV, in a periodic amorphous cell of about 72 metal atoms, made self-consistent at the one k-point (¼, ¼, ¼). Each run begins with a rough one in PBEsol, which in a charged cell gives a BRMIX warning, as it starts from neutral atoms. Every run is a single point at a structure that r²SCAN relaxed in our DFT code, in a cell that a learned potential had quenched. A defect's structure is a minimum from a search about one site. It needn't be the lowest there, nor its charge the stable one. The cell has one defect for about 100 O, and a uniform background cancels any charge. Its O are matched to the perfect film's by the least movement, which also names any vacant site, and a distance from the defect is from the nearest of that site and its H. r²SCAN and LAK are meta-GGAs, and HSE06 is a screened hybrid. A shift is a core electron's binding energy, as XPS sees it, less its element's mean in the perfect cell. An initial-state shift has no hole, and is that of the depth of r²SCAN's 1s level, for the metals too. A shift with the hole comes from the cost in total energy of taking an electron from one atom's O 1s, In 3d, Ga 2p or Zn 2p shell and out of the cell, while the valence electrons relax, without spin, and the atoms and the other core electrons are held. That cost less the 1s level's depth is set against its mean over eight O, or two atoms of that metal, drawn at random from the perfect cell, and the difference is added to the initial-state shift. A defect's cell is aligned with the perfect one on the levels of the half of the atoms that lie furthest from the defect. The atoms described are any hydroxyl's O, the nearest metal to any H on metal and, where electrons are trapped, the nearby metal or pair of metals whose spheres gain most s electrons in r²SCAN. Beside an H, those must also match the metals that hold the electrons in our DFT code. If that leaves no O or no metal, the most changed one is added, which is that within 4 Å whose 1s level the defect moves most, up or down. In, Ga and Zn count as bonded to O within 2.65, 2.35 and 2.5 Å, and to H within 2.45, 2.2 and 2.25, and H to O within 1.3.", "film's_making": "The film is modelled by 8 cubic, periodic and stoichiometric cells of 180 atoms, with no surface and no hydrogen of their own. A learned potential cooled each from a melt, at 10 K/ps from 1,900 to 700 K, at no pressure. r²SCAN relaxed the cells to zero pressure, though a cube keeps a shear stress of about 1 GPa, and aged them: it put a vacancy (neutral, and +2) or a proton at each O, or a hydride beside each metal atom, relaxed, undid that and relaxed again, and kept any form that was over 0.04 eV lower with no O–O or metal–metal bond. A wider search can still find lower ones. A sputtered or ALD film isn't made so, and its structure may differ.", "known_errors": "An initial-state shift can have the wrong sign beside a defect: in our first 450 or so defects, r²SCAN's hole added 0.4 to 1.0 eV at a hydroxyl, and took 0.3 to 1.0 eV from a metal with trapped electrons, 0.2 ± 0.1 from a hydride's metal and 0.1 ± 0.2 from an O beside a vacancy. Beside a charged defect that was alone, with no free carriers, the shifts would be roughly 0.2 eV higher for each positive charge and lower for each negative one, which can be 100% of them, and that isn't added. The few drawn atoms leave the zero of the shifts with a hole unsure by about 0.04 eV, or 8% of a shift of 0.5 eV. In five defects' cells, a cutoff of 600 eV or four k-points moved r²SCAN's shifts by at most 0.01 eV, or 2% of their mean size. Between gases, such shifts were within about 5% of those of PySCF with all electrons, though each metal had only two or three gases. No larger cell was tried, and no second code has repeated a film.", "lab_check": "Against hydroxyls' measured O 1s shifts in eight crystalline hydroxides and oxyhydroxides, r²SCAN's were 14% (0.16 eV) off on average, mostly too small, which passes our bar of 25%. LAK's and HSE06's were 12% off. In amorphous InGaZnO₄, ZnGa₂O₄ and ZnAl₂O₄, seven separations of O 1s from a metal's line, less the same in that metal's own oxide, were 92% (0.23 eV) off in r²SCAN, which misses that bar, though the sources themselves scatter by 0.1 to 0.3 eV. The shifts of metal–metal bonds in GaSe and InSe had the right sign and were 33% too small, but are too few for a test. No shift at a vacancy or a hydride was checked.", "series": "XPS shifts: oxygen vacancies in amorphous In–Ga oxide (In:Ga = 1:5)", "cell": {"name": "cell 2, site 125", "atoms_with_no_defect": "In12 Ga60 O108", "side_Å": 12.98, "film's_density_g/cm³": 5.5}, "charge": "+2", "metals_about_the_vacant_site_in_the_perfect_film": "Ga3", "atoms_within_4_Å_of_the_defect_or_described_below,_by_their_numbers_in_this_cell,_xyz_in_Å": "the vacant site: 0.00 0.00 0.00; Ga 48: 1.17 1.42 0.87; O 117: 1.78 0.76 -0.84; Ga 57: 1.40 -1.00 -1.31; Ga 35: -1.63 -1.02 1.23; O 112: -2.17 -0.82 -0.45; O 125: -0.11 -1.19 -2.35; O 132: 1.59 -2.12 0.11; O 126: -0.37 2.00 1.92; O 96: -0.71 -0.51 2.79; O 104: 2.15 0.34 1.98; Ga 64: -1.69 -2.11 -1.79; O 162: -0.90 -2.68 1.61; O 109: 1.38 3.15 0.44; O 101: -0.42 1.58 -3.46; Ga 51: -0.76 1.15 3.60; In 10: 3.16 -1.63 1.59; Ga 40: -0.31 -0.22 -3.91; O 100: 2.72 -1.41 -2.52", "atoms": [{"line": "O 1s of atom 117", "is": "the most changed O within 4 Å", "neighbours_(and_how_many_O_each_metal_has)": "Ga at 1.86 Å (4 O), Ga at 1.93 Å (4 O), Ga at 1.94 Å (4 O)", "from_the_defect_Å": 2.1, "in_the_perfect_film": "Ga at 1.82 Å (4 O), Ga at 1.87 Å (5 O), Ga at 2.01 Å (5 O)", "moved_from_there_Å": 0.41, "initial-state_shift_in_r²SCAN_eV": 0.9, "of_which_the_change_from_the_perfect_film_eV": 1.31, "shift_with_the_hole_eV": {"r²SCAN": 0.89, "LAK": 0.93, "HSE06": 0.94}}, {"line": "Ga 2p of atom 48", "is": "the most changed metal within 4 Å", "neighbours": "O at 1.80, 1.83, 1.93 and 1.96 Å; nearest metal Ga at 2.91 Å", "from_the_defect_Å": 2.04, "in_the_perfect_film": "O at 1.82, 1.85, 1.86, 2.01 and 2.18 Å; nearest metal Ga at 2.87 Å", "moved_from_there_Å": 0.2, "initial-state_shift_in_r²SCAN_eV": 0.63, "of_which_the_change_from_the_perfect_film_eV": 1.0, "shift_with_the_hole_eV": {"r²SCAN": 0.63, "LAK": 0.61, "HSE06": 0.68}}], "other_atoms_within_4_Å": {"columns": "the atom (and its neighbours), its distance from the defect in Å, its initial-state shift in r²SCAN, and the change in that from the perfect film, in eV", "rows": ["Ga 57 (4 O, was 5 O) 2.16 0.31 0.50", "Ga 35 (4 O) 2.28 0.42 0.69", "O 112 (Ga2, was InGa2) 2.36 0.07 0.12", "O 125 (Ga3) 2.64 0.81 0.05", "O 132 (In2Ga) 2.65 0.22 0.34", "O 126 (Ga3) 2.80 0.57 0.79", "O 96 (Ga3) 2.92 0.11 0.42", "O 104 (InGa2) 2.95 0.42 0.51", "Ga 64 (5 O, was 4 O) 3.24 0.10 -0.25", "O 162 (InGa3) 3.26 -0.19 0.15", "O 109 (Ga3) 3.46 -0.26 0.10", "O 101 (Ga3) 3.83 0.81 -0.19", "Ga 51 (4 O) 3.86 0.12 0.45", "In 10 (6 O) 3.90 -0.06 0.26", "Ga 40 (4 O) 3.93 0.43 0.01", "O 100 (Ga3) 3.97 0.51 0.45"]}, "initial-state_shifts_in_r²SCAN_of_the_cell's_107_O": {"mean_change_from_the_perfect_film_of_the_11_within_4_Å_eV": 0.37, "greatest_eV": {"here": 1.02, "at_the_same_sites_in_the_perfect_film": 1.13}, "number_over_+0.8_eV": {"here": 4, "at_the_same_sites_in_the_perfect_film": 2}}, "rough_addition_to_the_shifts_beside_the_defect_if_it_were_alone,_with_no_background_or_free_carriers,_as_a_point_charge_in_the_film's_calculated_static_permittivity_eV": 0.44, "mean_seconds_for_one_hole_on_16_vCPUs,_with_the_last_two_starting_from_r²SCAN's_orbitals": {"the start in PBEsol": 283, "r²SCAN": 442, "LAK": 505, "HSE06": 3348}, "run_times": ["r²SCAN ground state, with core levels and field gradients, in VASP, 2 runs (179 to 180 atoms): 622 to 687 s each on 16 vCPUs (AMD EPYC, Intel Xeon).", "single points with a core hole in r²SCAN, then LAK, then HSE06, in VASP, 2 runs (179 atoms): 4,022 to 5,138 s each on 16 vCPUs (AMD EPYC).", "LAK ground state, with core levels and field gradients, in VASP (179 atoms): 1,006 s on 16 vCPUs (AMD EPYC).", "HSE06 ground state, with core levels and field gradients, in VASP (179 atoms): 4,233 s on 16 vCPUs (AMD EPYC)."]}